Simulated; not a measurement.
{"formula": "Bi3AsTe3", "space_group": "P2_1/m", "property": "electronic permittivity and Born charges", "method": {"name": "HSE06 perturbation theory, with the ions held, on the structure from r²SCAN+rVV10", "program": "dft", "known_error": "In our tests of HSE06 on 19 crystals without moments, the electronic permittivity was typically 2% from the measured one, and at worst 35% too low."}, "notes": ["The remaining notes are on the crystal's structure and ground state.", "Without spin–orbit coupling, the gap in r²SCAN+rVV10 of a compound of Pb, Bi or Po can be far wider than the real one, as it is in PbTe and Bi₂Te₃.", "With spin–orbit coupling a gap in r²SCAN+rVV10 is usually too narrow, so it needn't be nearer the real one than the gap without."], "caution": "Some of these results are doubtful; see the notes after them.", "structure": {"cell": {"a": 8.811, "b": 4.335, "c": 12.25, "beta": 90.6}, "sites": [["Bi", "2e", 0.0887, 0.25, 0.372], ["Bi", "2e", 0.1245, 0.25, 0.8703], ["Bi", "2e", 0.6139, 0.25, 0.3596], ["As", "2e", 0.1251, 0.25, 0.6265], ["Te", "2e", 0.1377, 0.25, 0.1291], ["Te", "2e", 0.6235, 0.25, 0.1186], ["Te", "2e", 0.6249, 0.25, 0.6332]], "relaxed_in": "r²SCAN+rVV10", "starting_structure": "a calculated one from the Alexandria database"}, "values": {"electronic_permittivity": null, "refractive_index": null, "principal_refractive_indices": null, "birefringence": null, "reflectance_below_the_gap": null, "electronic_polarisability_Å3_per_formula_unit": null, "electronic_permittivity_tensor": null, "born_charges_e": null}, "ground_state": {"method": "r²SCAN+rVV10", "program": "dft", "energy_above_hull_meV_per_atom": 73, "magnetic_order": "none"}, "notes_on_the_results": {"notes": ["The numbers that follow are only as calculated, and are too unsure to count as results. The response to a field didn't converge with the k-points of our usual mesh, and no finer one was run.", "Electronic permittivity ε∞, with the ions held: 31.36 along b, and from 22.15 to 36.43 in the plane of a and c, with a mean of 29.98. Well below the gap and above the vibrations, the mean gives a refractive index of 5.475, and the birefringence is 1.329.", "Born charges in e, as means over directions, with their range over an element's sites: Bi +7.35 to +9.12, As −8.58, Te −6.57 to −2.97.", "Where the gap without exact exchange is narrow or closed, as it is here, HSE06's electronic permittivity can be far off.", "Spin–orbit coupling closes the gap in r²SCAN+rVV10, so these values, which leave it out, may be far off.", "The structure's stability wasn't tested in HSE06. In r²SCAN+rVV10 a vibration at Γ is imaginary, at 41i cm⁻¹.", "The remaining notes are on the crystal's structure and ground state.", "The crystal's strongest bonds, judged by their lengths, formed layers before its relaxation, and now form a three-dimensional network.", "Spin–orbit coupling takes the ground state's density of states at the Fermi level from 0.00 to 0.10 per eV per atom."]}, "run_times": {"this_property": ["HSE06 single point (14 atoms, 16 k-points): 26 s on 16 vCPUs (AMD EPYC).", "HSE06 DFPT permittivity and Born charges with their ground state (14 atoms, 16 k-points): 20 min on 32 vCPUs (AMD EPYC).", "Together these used 11 vCPU-hours."]}}